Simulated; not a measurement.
{"formula": "NbNiRuZn", "space_group": "F-43m", "property": "Mössbauer parameters", "of": {"nucleus": "99Ru"}, "method": {"name": "r²SCAN", "program": "dft", "known_error": "In our tests its isomer shifts missed 11 measured ones by 0.06 mm/s on average, of a range of 1.9."}, "notes": ["The parameters are for atoms at rest. Velocities are for the γ ray of 89.4 keV.", "The hyperfine field rests on the calculated magnetic order, leaves out its orbital and dipolar parts, which can be as large, and isn't given as a value. In our tests on two oxides, with parallel spins, it was 0.9 and 2.9 times the measured one.", "The isomer shift is against Ru metal, from the density at the nucleus by a straight line that is fitted to the measured shifts of 11 sites. Four of those are complex ions, which we calculated in salts of our own choice."], "caution": "The crystal's structure or ground state is in some doubt; see the notes after the results.", "structure": {"cell": {"a": 6.057}, "sites": [["Nb", "4a", 0, 0, 0], ["Ni", "4c", 0.25, 0.25, 0.25], ["Ru", "4d", 0.75, 0.75, 0.75], ["Zn", "4b", 0.5, 0.5, 0.5]], "relaxed_in": "r²SCAN", "starting_structure": "a calculated one from the Open Quantum Materials Database"}, "values": {"sites": {"Ru": {"isomer_shift_mm_per_s": -0.1, "quadrupole_coupling_mm_per_s": 0, "contact_hyperfine_field_T": null}}}, "ground_state": {"method": "r²SCAN", "program": "dft", "energy_above_hull_meV_per_atom": 72, "magnetic_order": "ferromagnetic"}, "notes_on_the_results": {"notes": ["At Ru the calculation gives a contact hyperfine field of +37.7 T, counted as positive along the crystal's net spin moment.", "By Löwdin's projections, Ru's d orbitals hold 7.59 electrons. These counts move charge from anions to cations, so they compare only between sites with like neighbours, and to about 0.03 electron.", "The remaining notes are on the crystal's structure and ground state.", "DFT often gives a metal weak moments that the real one lacks, so this one's may not be real."]}, "run_times": {"this_property": ["r²SCAN single point with electric field gradients (4 atoms, 26×26×26 k-mesh, spin-polarised): 94 s on 16 vCPUs (Intel Xeon).", "r²SCAN single point with electric field gradients (4 atoms, 19×19×19 k-mesh, spin-polarised): 2.4 min on 4 vCPUs (Intel Xeon).", "r²SCAN single point (4 atoms, 16×16×16 k-mesh, spin-polarised): 1.7 min on 4 vCPUs (Intel Xeon).", "Together these used 42 vCPU-minutes."]}}